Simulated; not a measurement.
{"formula": "TaCrP", "space_group": "Pnma", "property": "magnetocrystalline anisotropy and orbital moments", "method": {"name": "r²SCAN with spin–orbit coupling, in the projected form, by second variation, summed by tetrahedra, without the spins' canting", "program": "dft", "known_error": "On 20 ferromagnetic metals in our tests, given their measured structures and orders, it had the measured easy direction for 16 and the anisotropy constant within a factor of two for 10, but another order can reverse its sign. r²SCAN has no unique form for spins that can tilt. On 60 random magnets with small cells, in the DFT code but with smearing, older PAW data and coarser k-meshes, the spin–orbit part in its multicollinear form, which we trust less, differed from the projected form's by a median of 21%, and had the other sign for 6."}, "notes": ["The anisotropy field is 2K/M, the magnetic hardness is √(K/μ₀M²), and the bound on the energy product is for a coercivity as large as that field.", "With so heavy an element, second variation can be a third off a self-consistent result.", "The anisotropy is for 0 K, and includes the dipolar energy. We haven't tested the orbital moments against measurements.", "The remaining notes are on the crystal's structure and ground state.", "r²SCAN can give a metal moments that are too large, or that the real one lacks, and can choose the wrong order."], "structure": {"cell": {"a": 6.244, "b": 3.512, "c": 7.36}, "sites": [["Ta", "4c", 0.03, 0.25, 0.1719], ["Cr", "4c", 0.1435, 0.25, 0.5614], ["P", "4c", 0.2695, 0.25, 0.8688]], "relaxed_in": "r²SCAN", "starting_structure": "a calculated one from the Materials Project"}, "values": {"anisotropy_constant_MJ_per_m3": 0.82, "anisotropy_energy_meV_per_magnetic_atom": 0.21, "easy_axis": "b", "hard_axis": "c", "direction_is_clear_of_the_k_point_error": true, "anisotropy_field_T": 3.9, "magnetic_hardness_parameter": 1.94, "bound_on_the_energy_product_kJ_per_m3": 55, "spin_magnetisation_T": 0.52, "orbital_moments_μB": {"spins along b": {"Ta": -0.007, "Cr": 0.038}, "spins along a": {"Ta": -0.005, "Cr": 0.035}}}, "ground_state": {"method": "r²SCAN", "program": "dft", "energy_above_hull_meV_per_atom": 0, "magnetic_order": "ferromagnetic"}, "notes_on_the_results": {"notes": ["Spin–orbit coupling is added to the collinear state by second variation. In r²SCAN the spin moments within atomic spheres are Ta −0.05, Cr 1.69 μB.", "The easiest direction is b. Spins along a cost 0.206 meV per magnetic atom more, and along c, the hardest, 0.790. The barrier between the first two is K = 0.82 MJ/m³, to within about 0.10 from the k-points and how they are summed.", "In meV per magnetic atom, the energy along a less that along b is made of +0.148 from spin–orbit coupling in second variation with smearing, +0.052 from removing the smearing and +0.006 from the dipolar fields between the atoms (without a sample's shape). Half the change in each element's spin–orbit energy is Ta +0.109, Cr +0.003, P −0.001. That splits what two elements cause together equally between them, and would add up to the first part if second order were exact.", "Orbital moments are means over a site's atoms, projected on orthogonalised (Löwdin) atomic orbitals, in second variation, and positive where parallel to the atom's spin.", "The dipolar part is summed over the spin density of the run without spin–orbit coupling. It leaves out each atom's field on itself, taking an atom to be all the points that lie nearest to it. With touching spheres as the atoms, it would be +0.007 meV per magnetic atom, in place of +0.006.", "In its projected form, r²SCAN sees the spin density only along the direction that is being tested, so a tilt of the spins away from that direction has no exchange field. Symmetry lets the spins cant when they lie along some of these directions. The projected form leaves out the energy of that canting, which can exceed the whole anisotropy, and reverse its sign.", "The finest k-mesh has 7,290 points. The directions' energies are summed on it by tetrahedra, which have no smearing but converge more slowly with the k-mesh. The density, the spin and orbital moments and the elements' shares have a Gaussian smearing of 0.1 eV. The PAW data and the cutoff, of 528 eV, are the defaults of the DFT code."]}, "run_times": {"this_property": ["r²SCAN single point (12 atoms, 270 k-points, spin-polarised): 40 s on 4 vCPUs (Intel Xeon).", "NumPy and SciPy, dipolar sum over the spin density: 5 s on 4 vCPUs (Intel Xeon).", "r²SCAN single point with force-theorem magnetic anisotropy, continued from the converged state, 2 runs (12 atoms, 270 k-points, spin-polarised): 7.3 min (2,160-point k-mesh for the non-self-consistent bands) and 17 min (7,290-point k-mesh for the non-self-consistent bands) on 4 vCPUs (Intel Xeon).", "Together these used 1.7 vCPU-hours."]}}